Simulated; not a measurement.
{"formula": "YSc3O6", "space_group": "P2_1/m", "property": "point defect", "of": {"defect": "interstitial Sc"}, "method": {"name": "r²SCAN supercell at one k-point, searched from several starting structures in PBEsol, relaxed in VASP, given its energies by single points in our DFT code, corrected for its size, and set against HSE06's band edges", "program": "VASP 6.6.1 for the supercells' structures, with our DFT code for their energies, our DFT code for the band edges and the permittivity, and pydefect 0.10.1 for the correction", "known_error": "This sort of defect wasn't checked systematically, but donors' levels deeper than 0.1 eV were 0.4 eV from measured ones on average, and anion vacancies' 0.6 eV; formation energies were 0.5 eV off for Schottky and Frenkel pairs, nearly all in halides, and a like calculation of neutral oxygen vacancies was 0.8 eV off. All those tests but the oxygen vacancies' had VASP's energies for the supercells, and not our DFT code's. The cells weren't relaxed again in our DFT code, which would usually change the energies only slightly. A capture's relaxation and emission peak are more sensitive to that."}, "notes": ["Charges from +3 to +1 were calculated, in a supercell of 80 atoms whose images lie 10.2 Å apart. There, at one mean-value k-point, away from Γ, VASP relaxed seven defect structures with PBEsol, and then, with r²SCAN, the best at each charge that the defect held. A relaxation stops, often at its first step in the second functional, once it is predicted to gain under 4 meV more in the first or 8 meV in the second, and that gain is counted. One that runs out of steps may have up to 50 meV left. The size correction (after Kumagai and Oba) uses a static permittivity of 18 to 22 by axis.", "Where Sc has a partly filled d or f shell, its levels are less sure, since r²SCAN misplaces such a shell.", "Only its likeliest places were calculated, so a lower one may have been missed. Only the nearest neighbours are listed, so longer bonds may be left out. HSE06 often makes so wide a gap too narrow, by a few tenths of an eV or, in the widest, by over 2 eV, so levels may lie further from one edge or both than is given, and one just inside the true gap may be missed. The edges' error also passes into the formation energies of charged states, and of those with a shallow or localised carrier.", "The remaining notes are on the crystal's structure and ground state.", "The gap in r²SCAN is typically 20 to 30% too narrow, by our tests."], "caution": "Some of these results are doubtful; see the notes after them.", "values": {"host_band_gap_eV": 4.27, "stable_charges": [3, 2, 1], "further_charges_may_be_stable": true, "transition_levels": [{"charges": "+3/+2", "above_valence_band_eV": 3.36, "below_conduction_band_eV": 0.91, "kind": "electron localised at the defect"}, {"charges": "+2/+1", "above_valence_band_eV": null, "below_conduction_band_eV": null}], "formation_energy_with_fermi_level_at_valence_band_top_eV": {"+3": -8.48, "+2": -5.12, "+1": null}, "formation_energy_with_fermi_level_in_mid_gap_eV": -2.08, "growth_for_these_energies": {"favours_the_defect": "most", "chemical_potentials_from_elements_at_0_K_eV": {"Sc": 0.0}, "in_equilibrium_with": ["the phases into which the crystal would decompose, in its place", "elemental Sc"]}, "opposite_growth": {"chemical_potentials_from_elements_at_0_K_eV": {"Sc": -7.99}, "in_equilibrium_with": ["the phases into which the crystal would decompose, in its place", "O₂ gas at 1000 K and 1 bar", "solid Y₃ScO₆ (structure by analogy)"], "adds_to_formation_energy_eV": 7.99}, "unpaired_electrons": {"+3": 0, "+2": 1}, "capture_of_a_carrier": {"charge_before": 2, "captures": "hole", "zero_phonon_line_eV": 3.36, "relaxation_energy_eV": 0.73, "mean_phonon_energy_meV": 72, "huang_rhys_factor": 10.2, "classical_barrier_to_nonradiative_capture_eV": 2.36, "emission_peak_if_radiative_eV": 2.63, "emission_width_at_300_K_eV": 0.58}}, "structure": {"cell": {"a": 8.65, "b": 3.183, "c": 8.791, "beta": 108.04}, "sites": [["Y", "2e", 0.0567, 0.25, 0.1948], ["Sc", "2e", 0.1676, 0.25, 0.5907], ["Sc", "2e", 0.4519, 0.25, 0.3308], ["Sc", "2e", 0.677, 0.25, 0.0091], ["O", "2e", 0.1179, 0.25, 0.9559], ["O", "2e", 0.3975, 0.25, 0.5584], ["O", "2e", 0.465, 0.25, 0.102], ["O", "2e", 0.7219, 0.25, 0.7703], ["O", "2e", 0.7949, 0.25, 0.2573], ["O", "2e", 0.9243, 0.25, 0.5924]], "relaxed_in": "r²SCAN", "starting_structure": "a calculated one from the Alexandria database"}, "ground_state": {"method": "r²SCAN", "program": "our DFT code", "energy_above_hull_meV_per_atom": 42, "magnetic_order": "none"}, "notes_on_the_results": {"notes": ["Aligned by the mean electrostatic potential, HSE06's valence-band top lies 0.70 eV below r²SCAN's, and its conduction-band bottom 0.37 eV above r²SCAN's, whose gap is 3.20 eV with the supercell's settings. Unless it is said below, a deep level stays put while those edges move, so its depth changes by that edge's shift.", "The formation energies and levels are from single points in our DFT code with r²SCAN, at the same k-point, on the structures that VASP relaxed: the perfect cell's and the defect's at charges of +3, +2 and +1, and also as the trapped electron distorts it. The elements' energies are our DFT code's too, as the chemical potentials are. The structures, the spins, the orbitals that decide which states count, the band masses and the relaxation that follows a capture are VASP's. So are r²SCAN's own gap and band edges above, and the energy by which the perfect crystal traps a carrier, which therefore compares only roughly with the energies here.", "At the level (+3/+2) the electron is localised on and around one Sc (one with 6 O neighbours). Its energy is taken from the orbital that it fills, in the distorted cell with that orbital empty, since r²SCAN would spread it out, and moves with the conduction-band bottom from r²SCAN to HSE06. The level (+2/+1) isn't given: a further electron may well be held like the one before it, but this method can't show how deeply. It isn't known whether the defect can turn negative.", "At a charge of +3, it has 6 O at 2.00 to 2.18 Å. At a charge of +2 the defect has the localised electron. 43% of its orbital is on one Sc, with 29% in all on two more Sc nearby. The first Sc's 6 bonds to O, of 2.00 to 2.18 Å, lengthen by between 0.03 and 0.09 Å.", "These energies put the crystal 42 meV per atom above its competing phases of other formulas, so it is taken as level with them, which narrows the chemical potentials' range or fixes them.", "At a charge of +2 the defect can capture a hole from the valence-band top, which frees 3.36 eV. The atoms then move, by 1.9 amu^½ Å in mass-weighted distance, and give 0.73 eV to phonons, so the emission peaks at 2.63 eV. Of that relaxation, 0.35 eV is the correction for the cell's size, mostly for the ions' polarisation beyond it. The motion and its forces are only those within the cell. By the forces that set off that motion, the phonons' mean energy is 72 meV, and so the Huang–Rhys factor is 10. That makes the band 0.54 eV wide at half its height in the cold, and 0.58 eV at 300 K. The two states' parabolas cross 2.4 eV up, which is the classical barrier to capture without light. Any error in HSE06's gap passes into these energies. Stiff modes rule the phonons' mean energy, so the Huang–Rhys factor is a lower bound. The hole is taken from its band's edge, though by this method it first traps itself in this crystal, by 0.32 eV, which would lower the zero-phonon line by as much. In our tests in GaN, this method's emission peaks were 0.15 to 0.9 eV too low.", "These further numbers aren't settled. A state at a charge of +1 isn't counted, since this method can't put a further, loosely held electron on the same footing as the trapped first one. If it is counted, then by r²SCAN's own states, at +3, +2 and +1, without the trapped one, (+2/+1) lies 0.29 eV inside the conduction band. A carrier in a wide orbital is counted from its band edge there, and moves with it from r²SCAN to HSE06. The energy of so spread an electron depends on the cell. At its one k-point, the perfect crystal's lowest empty level lies 0.34 eV above the conduction-band bottom.", "Whether a charge more negative than +1 is stable isn't known, since that turns on an energy that this method can't give.", "These numbers aren't settled, and are only for information. With the Fermi level at the valence-band top, the formation energy came out at −0.99 eV or less at a charge of +1 and 3.24 eV or less at 0. A bound isn't a run's energy, but that of the next charge with a weakly bound carrier added.", "O₂ is taken as no richer than at 1000 K and 1 bar, and all else is at 0 K. With the Fermi level less than 2.83 eV above the valence-band top its energy is below zero, so it would form until it had pushed the Fermi level back."]}, "run_times": {"this_property": ["Our DFT code, r²SCAN single point, 6 runs: from 11 s (20 atoms, 48 k-points) to 92 s (81 atoms, 1 k-point, spin-polarised, charged cell) on 4 vCPUs (Intel Xeon), summing to 4.8 min.", "Our DFT code, HSE06 single point (20 atoms, 30 k-points): 38 s on 16 vCPUs (Intel Xeon).", "Our DFT code, r²SCAN single point with band energies (20 atoms, 84 k-points, bands at 4 k-points): 5 s on 16 vCPUs (AMD EPYC).", "Our DFT code, r²SCAN single point with band energies (20 atoms, 84 k-points, bands at 14 k-points): 69 s on 4 vCPUs (Intel Xeon).", "Our DFT code, r²SCAN DFPT Γ-point phonons, permittivity and Born charges with their ground state (20 atoms, 48 k-points, further k-points of its own for the field's response): 5 s on one H100 GPU.", "pydefect, finite-size charge corrections, 17 runs: 2 to 8 s each on 4 vCPUs, summing to 57 s.", "Its runs, timed or not, include those on the perfect crystal, and any on an element, but not those behind its hull of competing phases."]}}